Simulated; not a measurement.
{"material": "amorphous Si₀.₉Al₀.₁O₀.₇₈N₀.₇₈ on 4H-SiC", "family": "amorphous insulators on GaN and silicon carbide", "design": {"channel": "4H-SiC", "host": "Si", "guest": "Al", "share": 0.1, "nitrogen": 0.5}, "what": "one periodic stack of amorphous Si₀.₉Al₀.₁O₀.₇₈N₀.₇₈ and 4H-SiC(0001), with two interfaces", "formula": "Al5C120H24N43O43Si164", "method": "Quenched from the melt with the learned potential PET-MAD, and partly relaxed in r²SCAN with the channel's inner planes held. The barriers use this stack's line-up, HSE06 edges for the channel, and dielectric-dependent PBE0 edges for the vibrating glass. The channel is two mirrored halves, whose backs are capped with hydrogen and face each other across a gap.", "check_against_measurements": {"summary": "Barriers for holes were compared with 18 photoemission values from three groups, mostly of simple oxides on GaN. A change of insulator within one group's values was 0.63 eV off, against 1.03 eV for predicting no change, but among the metal oxides alone it was hardly better than predicting no change. Barriers for electrons failed the same check (1.6 eV off, no better than no change), and oxynitrides, the interface's own dipole and the other properties are unchecked.", "properties": {"barrier for holes": {"bar": "missed, with an error in a change of 0.63 eV, where 0.5 was allowed and predicting no change gives 1.03", "least_change_taken_as_resolved": "0.65 eV"}}, "failed": {"barrier for electrons": "an error in a change of 1.63 eV, against a bar of 0.50 and 1.60 for predicting no change"}}, "known_limit": "Against 12 measured cases on GaN and SiC, ten of this method's conduction edges were within about 0.8 eV, as often high as low. MgO's was about 3 eV too low, and that of an oxide of Al and Ti 1.5 eV too high. So a change in the barrier for electrons between insulators was no better than predicting none.", "caveats": ["By our own rule, a cell is partly crystallised if its cations' strongest Bragg peak is over half a perfect crystal's. Glassy ones have 0.15 to 0.4 of it, and some lie between.", "The hybrid's gaps of these glasses can miss those of real films by about 2 eV either way. Silica's is 9.9 eV against a measured 8.9 (Afanas'ev and Stesmans, 2000), and MgO's barriers on GaN are 2.3 eV for holes and 0.1 for electrons, against a measured 1.2 and 2.8 (Supardan and colleagues, 2019)."], "against_photoemission": "This very pair wasn't compared. In the check's SiO₂ on 4H-SiC, the insulator's conduction edge over the channel's valence edge is 0.13 eV above one group's measured value, and the barrier for holes is 0.88 eV above one group's measured value. Nitrogen moves the valence edge, and this design may miss by another amount.", "quench_ps": 13.8, "partly_crystallised": false, "strongest_bragg_peak_of_the_cations": 0.194, "barriers_ev": {"electrons": 1.569, "holes": 1.558}, "r2scan_gap_at_one_k_point_ev": 2.296, "largest_force_left_ev_angstrom": 0.076, "structure_from_learned_potential": {"lattice_angstrom": [[9.228, 5.328, 0.0], [-9.228, 5.328, 0.0], [0.0, 0.0, 44.488]], "sites_fractional": [["Si", 0.9936, 0.5055, 0.6174], ["Si", 0.1612, 0.832, 0.6169], ["Si", 0.0043, 0.0065, 0.6152], ["Si", 0.1645, 0.3336, 0.6147], ["Si", 0.3194, 0.6601, 0.6147], ["Si", 0.3348, 0.1721, 0.6157], ["Si", 0.4973, 0.5056, 0.6149], ["Si", 0.6609, 0.8485, 0.6183], ["Si", 0.4938, 0.0061, 0.6162], ["Si", 0.6646, 0.3356, 0.6158], ["Si", 0.825, 0.6774, 0.6163], ["Si", 0.832, 0.1708, 0.6163], ["C", 0.1586, 0.6677, 0.6009], ["C", 0.3275, 0.002, 0.6021], ["C", 0.168, 0.1705, 0.6007], ["C", 0.3303, 0.4996, 0.6002], ["C", 0.4911, 0.8353, 0.603], ["C", 0.5003, 0.338, 0.6016], ["C", 0.662, 0.6769, 0.6027], ["C", 0.8334, 0.005, 0.6027], ["C", 0.6655, 0.1689, 0.6017], ["C", 0.8281, 0.5075, 0.6033], ["C", 0.9958, 0.8349, 0.6024], ["C", 0.9972, 0.3383, 0.603], ["Si", 0.1651, 0.6667, 0.5592], ["Si", 0.3321, 0.9999, 0.5596], ["Si", 0.1673, 0.1673, 0.5589], ["Si", 0.3328, 0.4995, 0.5587], ["Si", 0.4986, 0.8337, 0.56], ["Si", 0.4999, 0.3339, 0.5593], ["Si", 0.6661, 0.669, 0.5597], ["Si", 0.833, 0.0007, 0.5598], ["Si", 0.6666, 0.1667, 0.5594], ["Si", 0.8326, 0.5019, 0.5599], ["Si", 0.9991, 0.8329, 0.5596], ["Si", 0.9996, 0.3345, 0.5597], ["C", 0.1667, 0.5, 0.5454], ["C", 0.3333, 0.8333, 0.5454], ["C", 0.1667, 1.0, 0.5454], ["C", 0.3333, 0.3333, 0.5454], ["C", 0.5, 0.6667, 0.5454], ["C", 0.5, 0.1667, 0.5454], ["C", 0.6667, 0.5, 0.5454], ["C", 0.8333, 0.8333, 0.5454], ["C", 0.6667, 1.0, 0.5454], ["C", 0.8333, 0.3333, 0.5454], ["C", 0.0, 0.6667, 0.5454], ["C", 0.0, 0.1667, 0.5454], ["Si", 0.1667, 0.5, 0.5028], ["Si", 0.3333, 0.8333, 0.5028], ["Si", 0.1667, 1.0, 0.5028], ["Si", 0.3333, 0.3333, 0.5028], ["Si", 0.5, 0.6667, 0.5028], ["Si", 0.5, 0.1667, 0.5028], ["Si", 0.6667, 0.5, 0.5028], ["Si", 0.8333, 0.8333, 0.5028], ["Si", 0.6667, 1.0, 0.5028], ["Si", 0.8333, 0.3333, 0.5028], ["Si", 0.0, 0.6667, 0.5028], ["Si", 0.0, 0.1667, 0.5028], ["C", 0.1667, 0.6667, 0.4886], ["C", 0.3333, 0.0, 0.4886], ["C", 0.1667, 0.1667, 0.4886], ["C", 0.3333, 0.5, 0.4886], ["C", 0.5, 0.8333, 0.4886], ["C", 0.5, 0.3333, 0.4886], ["C", 0.6667, 0.6667, 0.4886], ["C", 0.8333, 0.0, 0.4886], ["C", 0.6667, 0.1667, 0.4886], ["C", 0.8333, 0.5, 0.4886], ["C", 0.0, 0.8333, 0.4886], ["C", 0.0, 0.3333, 0.4886], ["Si", 0.1667, 0.6667, 0.4462], ["Si", 0.3333, 0.0, 0.4462], ["Si", 0.1667, 0.1667, 0.4462], ["Si", 0.3333, 0.5, 0.4462], ["Si", 0.5, 0.8333, 0.4462], ["Si", 0.5, 0.3333, 0.4462], ["Si", 0.6667, 0.6667, 0.4462], ["Si", 0.8333, 0.0, 0.4462], ["Si", 0.6667, 0.1667, 0.4462], ["Si", 0.8333, 0.5, 0.4462], ["Si", 0.0, 0.8333, 0.4462], ["Si", 0.0, 0.3333, 0.4462], ["C", 1.0, 0.5, 0.4322], ["C", 0.1667, 0.8333, 0.4322], ["C", 0.0, 0.0, 0.4322], ["C", 0.1667, 0.3333, 0.4322], ["C", 0.3333, 0.6667, 0.4322], ["C", 0.3333, 0.1667, 0.4322], ["C", 0.5, 0.5, 0.4322], ["C", 0.6667, 0.8333, 0.4322], ["C", 0.5, 1.0, 0.4322], ["C", 0.6667, 0.3333, 0.4322], ["C", 0.8333, 0.6667, 0.4322], ["C", 0.8333, 0.1667, 0.4322], ["Si", 1.0, 0.5, 0.3896], ["Si", 0.1667, 0.8333, 0.3896], ["Si", 0.0, 0.0, 0.3896], ["Si", 0.1667, 0.3333, 0.3896], ["Si", 0.3333, 0.6667, 0.3896], ["Si", 0.3333, 0.1667, 0.3896], ["Si", 0.5, 0.5, 0.3896], ["Si", 0.6667, 0.8333, 0.3896], ["Si", 0.5, 1.0, 0.3896], ["Si", 0.6667, 0.3333, 0.3896], ["Si", 0.8333, 0.6667, 0.3896], ["Si", 0.8333, 0.1667, 0.3896], ["C", 0.1667, 0.6667, 0.3754], ["C", 0.3333, 0.0, 0.3754], ["C", 0.1667, 0.1667, 0.3754], ["C", 0.3333, 0.5, 0.3754], ["C", 0.5, 0.8333, 0.3754], ["C", 0.5, 0.3333, 0.3754], ["C", 0.6667, 0.6667, 0.3754], ["C", 0.8333, 0.0, 0.3754], ["C", 0.6667, 0.1667, 0.3754], ["C", 0.8333, 0.5, 0.3754], ["C", 0.0, 0.8333, 0.3754], ["C", 0.0, 0.3333, 0.3754], ["H", 0.1667, 0.6667, 0.3514], ["H", 0.3333, 0.0, 0.3514], ["H", 0.1667, 0.1667, 0.3514], ["H", 0.3333, 0.5, 0.3514], ["H", 0.5, 0.8333, 0.3514], ["H", 0.5, 0.3333, 0.3514], ["H", 0.6667, 0.6667, 0.3514], ["H", 0.8333, 0.0, 0.3514], ["H", 0.6667, 0.1667, 0.3514], ["H", 0.8333, 0.5, 0.3514], ["H", 0.0, 0.8333, 0.3514], ["H", 0.0, 0.3333, 0.3514], ["Si", 0.0093, 0.5109, 0.0004], ["Si", 0.1752, 0.8436, 0.002], ["Si", 0.0103, 0.0067, 0.9954], ["Si", 0.1775, 0.3392, 0.9991], ["Si", 0.3405, 0.6696, 0.0016], ["Si", 0.3386, 0.1745, 0.9991], ["Si", 0.5045, 0.5036, 0.9997], ["Si", 0.6696, 0.8353, 0.9996], ["Si", 0.4996, 0.9962, 0.0016], ["Si", 0.6687, 0.3322, 0.0008], ["Si", 0.8393, 0.6705, 0.0019], ["Si", 0.8501, 0.184, 0.9973], ["C", 0.1746, 0.6752, 0.0148], ["C", 0.3393, 0.009, 0.0148], ["C", 0.1707, 0.1705, 0.0136], ["C", 0.339, 0.5031, 0.0149], ["C", 0.5059, 0.8354, 0.0159], ["C", 0.5047, 0.3379, 0.0138], ["C", 0.6715, 0.6696, 0.014], ["C", 0.8412, 0.0072, 0.0099], ["C", 0.6726, 0.166, 0.0131], ["C", 0.8369, 0.501, 0.0145], ["C", 0.006, 0.8404, 0.0141], ["C", 0.0125, 0.3439, 0.0134], ["Si", 0.1679, 0.6679, 0.057], ["Si", 0.3339, 0.0019, 0.057], ["Si", 0.1668, 0.1669, 0.056], ["Si", 0.3339, 0.5001, 0.0568], ["Si", 0.5012, 0.8336, 0.0573], ["Si", 0.5003, 0.3341, 0.0564], ["Si", 0.6669, 0.6668, 0.0566], ["Si", 0.8353, 0.0018, 0.055], ["Si", 0.6681, 0.1661, 0.0562], ["Si", 0.8338, 0.4998, 0.0568], ["Si", 0.0013, 0.8356, 0.0565], ["Si", 0.0023, 0.3349, 0.0562], ["C", 0.1667, 0.5, 0.0706], ["C", 0.3333, 0.8333, 0.0706], ["C", 0.1667, 1.0, 0.0706], ["C", 0.3333, 0.3333, 0.0706], ["C", 0.5, 0.6667, 0.0706], ["C", 0.5, 0.1667, 0.0706], ["C", 0.6667, 0.5, 0.0706], ["C", 0.8333, 0.8333, 0.0706], ["C", 0.6667, 1.0, 0.0706], ["C", 0.8333, 0.3333, 0.0706], ["C", 0.0, 0.6667, 0.0706], ["C", 0.0, 0.1667, 0.0706], ["Si", 0.1667, 0.5, 0.1132], ["Si", 0.3333, 0.8333, 0.1132], ["Si", 0.1667, 1.0, 0.1132], ["Si", 0.3333, 0.3333, 0.1132], ["Si", 0.5, 0.6667, 0.1132], ["Si", 0.5, 0.1667, 0.1132], ["Si", 0.6667, 0.5, 0.1132], ["Si", 0.8333, 0.8333, 0.1132], ["Si", 0.6667, 1.0, 0.1132], ["Si", 0.8333, 0.3333, 0.1132], ["Si", 0.0, 0.6667, 0.1132], ["Si", 0.0, 0.1667, 0.1132], ["C", 0.1667, 0.6667, 0.1274], ["C", 0.3333, 0.0, 0.1274], ["C", 0.1667, 0.1667, 0.1274], ["C", 0.3333, 0.5, 0.1274], ["C", 0.5, 0.8333, 0.1274], ["C", 0.5, 0.3333, 0.1274], ["C", 0.6667, 0.6667, 0.1274], ["C", 0.8333, 0.0, 0.1274], ["C", 0.6667, 0.1667, 0.1274], ["C", 0.8333, 0.5, 0.1274], ["C", 0.0, 0.8333, 0.1274], ["C", 0.0, 0.3333, 0.1274], ["Si", 0.1667, 0.6667, 0.1698], ["Si", 0.3333, 0.0, 0.1698], ["Si", 0.1667, 0.1667, 0.1698], ["Si", 0.3333, 0.5, 0.1698], ["Si", 0.5, 0.8333, 0.1698], ["Si", 0.5, 0.3333, 0.1698], ["Si", 0.6667, 0.6667, 0.1698], ["Si", 0.8333, 0.0, 0.1698], ["Si", 0.6667, 0.1667, 0.1698], ["Si", 0.8333, 0.5, 0.1698], ["Si", 0.0, 0.8333, 0.1698], ["Si", 0.0, 0.3333, 0.1698], ["C", 1.0, 0.5, 0.1838], ["C", 0.1667, 0.8333, 0.1838], ["C", 0.0, 0.0, 0.1838], ["C", 0.1667, 0.3333, 0.1838], ["C", 0.3333, 0.6667, 0.1838], ["C", 0.3333, 0.1667, 0.1838], ["C", 0.5, 0.5, 0.1838], ["C", 0.6667, 0.8333, 0.1838], ["C", 0.5, 1.0, 0.1838], ["C", 0.6667, 0.3333, 0.1838], ["C", 0.8333, 0.6667, 0.1838], ["C", 0.8333, 0.1667, 0.1838], ["Si", 1.0, 0.5, 0.2264], ["Si", 0.1667, 0.8333, 0.2264], ["Si", 0.0, 0.0, 0.2264], ["Si", 0.1667, 0.3333, 0.2264], ["Si", 0.3333, 0.6667, 0.2264], ["Si", 0.3333, 0.1667, 0.2264], ["Si", 0.5, 0.5, 0.2264], ["Si", 0.6667, 0.8333, 0.2264], ["Si", 0.5, 1.0, 0.2264], ["Si", 0.6667, 0.3333, 0.2264], ["Si", 0.8333, 0.6667, 0.2264], ["Si", 0.8333, 0.1667, 0.2264], ["C", 0.1667, 0.6667, 0.2406], ["C", 0.3333, 0.0, 0.2406], ["C", 0.1667, 0.1667, 0.2406], ["C", 0.3333, 0.5, 0.2406], ["C", 0.5, 0.8333, 0.2406], ["C", 0.5, 0.3333, 0.2406], ["C", 0.6667, 0.6667, 0.2406], ["C", 0.8333, 0.0, 0.2406], ["C", 0.6667, 0.1667, 0.2406], ["C", 0.8333, 0.5, 0.2406], ["C", 0.0, 0.8333, 0.2406], ["C", 0.0, 0.3333, 0.2406], ["H", 0.1667, 0.6667, 0.2646], ["H", 0.3333, 0.0, 0.2646], ["H", 0.1667, 0.1667, 0.2646], ["H", 0.3333, 0.5, 0.2646], ["H", 0.5, 0.8333, 0.2646], ["H", 0.5, 0.3333, 0.2646], ["H", 0.6667, 0.6667, 0.2646], ["H", 0.8333, 0.0, 0.2646], ["H", 0.6667, 0.1667, 0.2646], ["H", 0.8333, 0.5, 0.2646], ["H", 0.0, 0.8333, 0.2646], ["H", 0.0, 0.3333, 0.2646], ["N", 0.6423, 0.006, 0.705], ["N", 0.8319, 0.3696, 0.9174], ["Si", 0.49, 0.673, 0.8764], ["Si", 0.9727, 0.5335, 0.7334], ["O", 0.5084, 0.6737, 0.9122], ["O", 0.0473, 0.841, 0.7076], ["Si", 0.4977, 0.1803, 0.6705], ["N", 0.6582, 0.3231, 0.6544], ["Si", 0.9774, 0.0374, 0.787], ["O", 0.3565, 0.898, 0.8471], ["O", 0.3698, 0.6233, 0.7489], ["Si", 0.7192, 0.4109, 0.8997], ["O", 0.1187, 0.4782, 0.9123], ["N", 0.9921, 0.9831, 0.7523], ["N", 0.8604, 0.3981, 0.7076], ["N", 0.7008, 0.7012, 0.7555], ["O", 0.5699, 0.0902, 0.8721], ["N", 0.8593, 0.941, 0.7023], ["O", 0.9671, 0.1745, 0.9044], ["Si", 0.3325, 0.6158, 0.7872], ["Si", 0.7087, 0.5719, 0.864], ["N", 0.1436, 0.0679, 0.9058], ["Si", 0.0435, 0.333, 0.7725], ["N", 0.7151, 0.5673, 0.9035], ["Si", 0.0249, 0.8361, 0.7435], ["O", 0.6244, 0.0125, 0.8181], ["O", 0.1664, 0.1508, 0.7037], ["Si", 0.6342, 0.6101, 0.6779], ["O", 0.3039, 0.7671, 0.9137], ["N", 0.4896, 0.5234, 0.6535], ["O", 0.6584, 0.3084, 0.9645], ["O", 0.4598, 0.9603, 0.966], ["Si", 0.7947, 0.4456, 0.678], ["Si", 0.3307, 0.8193, 0.9486], ["O", 0.3393, 0.3396, 0.9087], ["N", 0.0404, 0.0135, 0.957], ["O", 0.4561, 0.4131, 0.7335], ["N", 0.1739, 0.2817, 0.8579], ["N", 0.8759, 0.7333, 0.8615], ["O", 0.766, 0.3121, 0.8086], ["O", 0.1658, 0.8844, 0.764], ["N", 0.2771, 0.615, 0.6512], ["N", 0.8332, 0.8783, 0.9105], ["N", 0.9515, 0.4166, 0.7636], ["Si", 0.2531, 0.2096, 0.8827], ["Si", 0.2876, 0.0004, 0.837], ["N", 0.5262, 0.1992, 0.7101], ["O", 0.1287, 0.1505, 0.8039], ["Si", 0.3183, 0.4932, 0.6652], ["N", 0.1797, 0.8429, 0.961], ["N", 0.6974, 0.5941, 0.8057], ["Al", 0.3159, 0.7495, 0.7283], ["O", 0.6216, 0.0897, 0.9263], ["Si", 0.526, 0.9108, 0.6754], ["Si", 0.5843, 0.3749, 0.7245], ["Si", 0.9405, 0.8987, 0.8415], ["O", 0.0879, 0.2557, 0.7471], ["Si", 0.5091, 0.1091, 0.9046], ["Si", 0.2094, 0.6261, 0.8927], ["N", 0.5713, 0.6839, 0.7039], ["Si", 0.7536, 0.5867, 0.7683], ["O", 0.9404, 0.1884, 0.7018], ["Si", 0.8533, 0.3988, 0.8386], ["O", 0.8622, 0.6764, 0.9654], ["O", 0.9335, 0.0373, 0.8549], ["O", 0.5651, 0.8379, 0.8634], ["N", 0.6587, 0.8924, 0.656], ["Si", 0.3144, 0.9051, 0.7769], ["Si", 0.9852, 0.4055, 0.9366], ["Si", 0.3421, 0.343, 0.9458], ["Si", 0.7944, 0.0378, 0.6821], ["N", 0.9695, 0.4996, 0.6569], ["O", 0.372, 0.8015, 0.691], ["Al", 0.9542, 0.8663, 0.6788], ["N", 0.1026, 0.8876, 0.8369], ["N", 0.4852, 0.5034, 0.9604], ["Si", 0.709, 0.0559, 0.7864], ["Si", 0.024, 0.7081, 0.8488], ["N", 0.0208, 0.5423, 0.9617], ["Si", 0.687, 0.7604, 0.7901], ["N", 0.3451, 0.1814, 0.6555], ["O", 0.3468, 0.0169, 0.9181], ["O", 0.644, 0.8035, 0.9634], ["N", 0.8777, 0.2399, 0.9595], ["N", 0.4963, 0.6642, 0.8028], ["O", 0.3292, 0.1434, 0.8583], ["Si", 0.7674, 0.3286, 0.7721], ["Si", 0.5648, 0.0756, 0.7302], ["O", 0.8022, 0.7046, 0.6565], ["Si", 0.9912, 0.2036, 0.8681], ["O", 0.2826, 0.7387, 0.7887], ["N", 0.7401, 0.4271, 0.8609], ["Si", 0.4343, 0.5476, 0.7239], ["N", 0.1331, 0.6289, 0.7162], ["N", 0.9216, 0.6514, 0.752], ["N", 0.3363, 0.1878, 0.9601], ["O", 0.9975, 0.731, 0.9165], ["O", 0.1065, 0.6655, 0.8733], ["N", 0.6776, 0.1536, 0.7608], ["Si", 0.5011, 0.6662, 0.9482], ["Al", 0.9613, 0.3408, 0.6808], ["Si", 0.0193, 0.1096, 0.723], ["N", 0.6881, 0.5053, 0.6969], ["O", 0.3564, 0.0305, 0.8025], ["N", 0.1779, 0.3233, 0.6541], ["O", 0.8439, 0.1777, 0.6548], ["N", 0.3541, 0.6802, 0.9628], ["N", 0.555, 0.5768, 0.8568], ["Al", 0.7067, 0.8324, 0.7288], ["O", 0.2964, 0.4761, 0.7012], ["Si", 0.2136, 0.0348, 0.9389], ["O", 0.1458, 0.8071, 0.6532], ["Si", 0.222, 0.3117, 0.8199], ["Si", 0.9765, 0.0314, 0.9209], ["Si", 0.731, 0.2364, 0.9432], ["Si", 0.5306, 0.9567, 0.8497], ["Si", 0.0092, 0.6914, 0.9507], ["N", 0.4921, 0.027, 0.655], ["O", 0.3937, 0.3712, 0.8154], ["O", 0.5555, 0.2784, 0.9062], ["N", 0.8575, 0.8873, 0.8073], ["Si", 0.5273, 0.5358, 0.8192], ["O", 0.1972, 0.3435, 0.9618], ["O", 0.6805, 0.9071, 0.7695], ["Si", 0.8544, 0.7408, 0.9052], ["N", 0.192, 0.4328, 0.7967], ["O", 0.9685, 0.5663, 0.8268], ["O", 0.3169, 0.6045, 0.8702], ["Al", 0.1688, 0.6771, 0.6749], ["O", 0.9014, 0.1528, 0.7887], ["O", 0.9222, 0.3005, 0.8534], ["N", 0.0346, 0.0192, 0.6528], ["N", 0.6743, 0.4059, 0.7582], ["Si", 0.1839, 0.1683, 0.6675], ["N", 0.4202, 0.9289, 0.7467]]}, "structure_after_r2scan": {"lattice_angstrom": [[9.228, 5.328, 0.0], [-9.228, 5.328, 0.0], [0.0, 0.0, 44.488]], "sites_fractional": [["Si", 0.9913, 0.4982, 0.6175], ["Si", 0.1589, 0.8252, 0.6169], ["Si", 0.0015, 0.9991, 0.6152], ["Si", 0.1617, 0.3268, 0.6148], ["Si", 0.3177, 0.6534, 0.6149], ["Si", 0.3329, 0.1659, 0.6155], ["Si", 0.4959, 0.4993, 0.6148], ["Si", 0.6594, 0.8411, 0.6179], ["Si", 0.4913, 0.9987, 0.6158], ["Si", 0.6621, 0.3279, 0.6157], ["Si", 0.8229, 0.6697, 0.6162], ["Si", 0.8295, 0.163, 0.6161], ["C", 0.1575, 0.662, 0.6011], ["C", 0.3252, 0.9961, 0.6019], ["C", 0.1657, 0.1647, 0.6007], ["C", 0.3285, 0.4936, 0.6003], ["C", 0.4893, 0.8288, 0.6028], ["C", 0.4986, 0.3324, 0.6015], ["C", 0.6607, 0.6706, 0.6025], ["C", 0.8318, 0.999, 0.6024], ["C", 0.6636, 0.1626, 0.6015], ["C", 0.8262, 0.5011, 0.6034], ["C", 0.9937, 0.8285, 0.6023], ["C", 0.9951, 0.3321, 0.6029], ["Si", 0.1648, 0.6658, 0.5593], ["Si", 0.3315, 0.9988, 0.5596], ["Si", 0.1671, 0.1665, 0.5589], ["Si", 0.3325, 0.4986, 0.5588], ["Si", 0.498, 0.8324, 0.5599], ["Si", 0.4996, 0.333, 0.5593], ["Si", 0.6659, 0.6679, 0.5596], ["Si", 0.8328, 0.9996, 0.5597], ["Si", 0.6663, 0.1656, 0.5594], ["Si", 0.8323, 0.5009, 0.5599], ["Si", 0.9987, 0.8318, 0.5596], ["Si", 0.9994, 0.3334, 0.5598], ["C", 0.1667, 0.5, 0.5454], ["C", 0.3333, 0.8333, 0.5454], ["C", 0.1667, 1.0, 0.5454], ["C", 0.3333, 0.3333, 0.5454], ["C", 0.5, 0.6667, 0.5454], ["C", 0.5, 0.1667, 0.5454], ["C", 0.6667, 0.5, 0.5454], ["C", 0.8333, 0.8333, 0.5454], ["C", 0.6667, 1.0, 0.5454], ["C", 0.8333, 0.3333, 0.5454], ["C", 0.0, 0.6667, 0.5454], ["C", 0.0, 0.1667, 0.5454], ["Si", 0.1667, 0.5, 0.5028], ["Si", 0.3333, 0.8333, 0.5028], ["Si", 0.1667, 1.0, 0.5028], ["Si", 0.3333, 0.3333, 0.5028], ["Si", 0.5, 0.6667, 0.5028], ["Si", 0.5, 0.1667, 0.5028], ["Si", 0.6667, 0.5, 0.5028], ["Si", 0.8333, 0.8333, 0.5028], ["Si", 0.6667, 1.0, 0.5028], ["Si", 0.8333, 0.3333, 0.5028], ["Si", 0.0, 0.6667, 0.5028], ["Si", 0.0, 0.1667, 0.5028], ["C", 0.1667, 0.6667, 0.4886], ["C", 0.3333, 0.0, 0.4886], ["C", 0.1667, 0.1667, 0.4886], ["C", 0.3333, 0.5, 0.4886], ["C", 0.5, 0.8333, 0.4886], ["C", 0.5, 0.3333, 0.4886], ["C", 0.6667, 0.6667, 0.4886], ["C", 0.8333, 0.0, 0.4886], ["C", 0.6667, 0.1667, 0.4886], ["C", 0.8333, 0.5, 0.4886], ["C", 0.0, 0.8333, 0.4886], ["C", 0.0, 0.3333, 0.4886], ["Si", 0.1667, 0.6667, 0.4462], ["Si", 0.3333, 0.0, 0.4462], ["Si", 0.1667, 0.1667, 0.4462], ["Si", 0.3333, 0.5, 0.4462], ["Si", 0.5, 0.8333, 0.4462], ["Si", 0.5, 0.3333, 0.4462], ["Si", 0.6667, 0.6667, 0.4462], ["Si", 0.8333, 0.0, 0.4462], ["Si", 0.6667, 0.1667, 0.4462], ["Si", 0.8333, 0.5, 0.4462], ["Si", 0.0, 0.8333, 0.4462], ["Si", 0.0, 0.3333, 0.4462], ["C", 1.0, 0.5, 0.4322], ["C", 0.1667, 0.8333, 0.4322], ["C", 0.0, 0.0, 0.4322], ["C", 0.1667, 0.3333, 0.4322], ["C", 0.3333, 0.6667, 0.4322], ["C", 0.3333, 0.1667, 0.4322], ["C", 0.5, 0.5, 0.4322], ["C", 0.6667, 0.8333, 0.4322], ["C", 0.5, 1.0, 0.4322], ["C", 0.6667, 0.3333, 0.4322], ["C", 0.8333, 0.6667, 0.4322], ["C", 0.8333, 0.1667, 0.4322], ["Si", 1.0, 0.5, 0.3896], ["Si", 0.1667, 0.8333, 0.3896], ["Si", 0.0, 0.0, 0.3896], ["Si", 0.1667, 0.3333, 0.3896], ["Si", 0.3333, 0.6667, 0.3896], ["Si", 0.3333, 0.1667, 0.3896], ["Si", 0.5, 0.5, 0.3896], ["Si", 0.6667, 0.8333, 0.3896], ["Si", 0.5, 1.0, 0.3896], ["Si", 0.6667, 0.3333, 0.3896], ["Si", 0.8333, 0.6667, 0.3896], ["Si", 0.8333, 0.1667, 0.3896], ["C", 0.1667, 0.6667, 0.3754], ["C", 0.3333, 0.0, 0.3754], ["C", 0.1667, 0.1667, 0.3754], ["C", 0.3333, 0.5, 0.3754], ["C", 0.5, 0.8333, 0.3754], ["C", 0.5, 0.3333, 0.3754], ["C", 0.6667, 0.6667, 0.3754], ["C", 0.8333, 0.0, 0.3754], ["C", 0.6667, 0.1667, 0.3754], ["C", 0.8333, 0.5, 0.3754], ["C", 0.0, 0.8333, 0.3754], ["C", 0.0, 0.3333, 0.3754], ["H", 0.1667, 0.6667, 0.3514], ["H", 0.3333, 0.0, 0.3514], ["H", 0.1667, 0.1667, 0.3514], ["H", 0.3333, 0.5, 0.3514], ["H", 0.5, 0.8333, 0.3514], ["H", 0.5, 0.3333, 0.3514], ["H", 0.6667, 0.6667, 0.3514], ["H", 0.8333, 0.0, 0.3514], ["H", 0.6667, 0.1667, 0.3514], ["H", 0.8333, 0.5, 0.3514], ["H", 0.0, 0.8333, 0.3514], ["H", 0.0, 0.3333, 0.3514], ["Si", 0.009, 0.5069, 0.0003], ["Si", 0.1743, 0.8409, 0.0017], ["Si", 0.0031, 0.0019, 0.9972], ["Si", 0.1772, 0.3362, 0.9994], ["Si", 0.342, 0.6719, 0.9998], ["Si", 0.3369, 0.1689, 0.0001], ["Si", 0.5032, 0.5002, 0.9995], ["Si", 0.6679, 0.831, 0.9996], ["Si", 0.4993, 0.9944, 0.0016], ["Si", 0.6674, 0.327, 0.0005], ["Si", 0.8397, 0.667, 0.0014], ["Si", 0.8494, 0.1804, 0.9987], ["C", 0.1742, 0.6734, 0.0142], ["C", 0.3377, 0.0051, 0.0152], ["C", 0.1687, 0.1668, 0.014], ["C", 0.3388, 0.5032, 0.0143], ["C", 0.5061, 0.8339, 0.0158], ["C", 0.5039, 0.3345, 0.0136], ["C", 0.6718, 0.6662, 0.0137], ["C", 0.8372, 0.0033, 0.011], ["C", 0.6721, 0.1636, 0.0138], ["C", 0.8357, 0.4971, 0.0141], ["C", 0.0047, 0.8373, 0.0142], ["C", 0.0131, 0.3415, 0.014], ["Si", 0.1682, 0.6679, 0.0567], ["Si", 0.3334, 0.001, 0.0571], ["Si", 0.1665, 0.1663, 0.0562], ["Si", 0.3339, 0.5006, 0.0564], ["Si", 0.5013, 0.8333, 0.0571], ["Si", 0.5003, 0.3337, 0.0564], ["Si", 0.667, 0.666, 0.0564], ["Si", 0.8338, 0.0007, 0.0554], ["Si", 0.6678, 0.1654, 0.0564], ["Si", 0.8333, 0.4989, 0.0565], ["Si", 0.0011, 0.8348, 0.0566], ["Si", 0.0028, 0.3349, 0.0565], ["C", 0.1667, 0.5, 0.0706], ["C", 0.3333, 0.8333, 0.0706], ["C", 0.1667, 1.0, 0.0706], ["C", 0.3333, 0.3333, 0.0706], ["C", 0.5, 0.6667, 0.0706], ["C", 0.5, 0.1667, 0.0706], ["C", 0.6667, 0.5, 0.0706], ["C", 0.8333, 0.8333, 0.0706], ["C", 0.6667, 1.0, 0.0706], ["C", 0.8333, 0.3333, 0.0706], ["C", 0.0, 0.6667, 0.0706], ["C", 0.0, 0.1667, 0.0706], ["Si", 0.1667, 0.5, 0.1132], ["Si", 0.3333, 0.8333, 0.1132], ["Si", 0.1667, 1.0, 0.1132], ["Si", 0.3333, 0.3333, 0.1132], ["Si", 0.5, 0.6667, 0.1132], ["Si", 0.5, 0.1667, 0.1132], ["Si", 0.6667, 0.5, 0.1132], ["Si", 0.8333, 0.8333, 0.1132], ["Si", 0.6667, 1.0, 0.1132], ["Si", 0.8333, 0.3333, 0.1132], ["Si", 0.0, 0.6667, 0.1132], ["Si", 0.0, 0.1667, 0.1132], ["C", 0.1667, 0.6667, 0.1274], ["C", 0.3333, 0.0, 0.1274], ["C", 0.1667, 0.1667, 0.1274], ["C", 0.3333, 0.5, 0.1274], ["C", 0.5, 0.8333, 0.1274], ["C", 0.5, 0.3333, 0.1274], ["C", 0.6667, 0.6667, 0.1274], ["C", 0.8333, 0.0, 0.1274], ["C", 0.6667, 0.1667, 0.1274], ["C", 0.8333, 0.5, 0.1274], ["C", 0.0, 0.8333, 0.1274], ["C", 0.0, 0.3333, 0.1274], ["Si", 0.1667, 0.6667, 0.1698], ["Si", 0.3333, 0.0, 0.1698], ["Si", 0.1667, 0.1667, 0.1698], ["Si", 0.3333, 0.5, 0.1698], ["Si", 0.5, 0.8333, 0.1698], ["Si", 0.5, 0.3333, 0.1698], ["Si", 0.6667, 0.6667, 0.1698], ["Si", 0.8333, 0.0, 0.1698], ["Si", 0.6667, 0.1667, 0.1698], ["Si", 0.8333, 0.5, 0.1698], ["Si", 0.0, 0.8333, 0.1698], ["Si", 0.0, 0.3333, 0.1698], ["C", 1.0, 0.5, 0.1838], ["C", 0.1667, 0.8333, 0.1838], ["C", 0.0, 0.0, 0.1838], ["C", 0.1667, 0.3333, 0.1838], ["C", 0.3333, 0.6667, 0.1838], ["C", 0.3333, 0.1667, 0.1838], ["C", 0.5, 0.5, 0.1838], ["C", 0.6667, 0.8333, 0.1838], ["C", 0.5, 1.0, 0.1838], ["C", 0.6667, 0.3333, 0.1838], ["C", 0.8333, 0.6667, 0.1838], ["C", 0.8333, 0.1667, 0.1838], ["Si", 1.0, 0.5, 0.2264], ["Si", 0.1667, 0.8333, 0.2264], ["Si", 0.0, 0.0, 0.2264], ["Si", 0.1667, 0.3333, 0.2264], ["Si", 0.3333, 0.6667, 0.2264], ["Si", 0.3333, 0.1667, 0.2264], ["Si", 0.5, 0.5, 0.2264], ["Si", 0.6667, 0.8333, 0.2264], ["Si", 0.5, 1.0, 0.2264], ["Si", 0.6667, 0.3333, 0.2264], ["Si", 0.8333, 0.6667, 0.2264], ["Si", 0.8333, 0.1667, 0.2264], ["C", 0.1667, 0.6667, 0.2406], ["C", 0.3333, 0.0, 0.2406], ["C", 0.1667, 0.1667, 0.2406], ["C", 0.3333, 0.5, 0.2406], ["C", 0.5, 0.8333, 0.2406], ["C", 0.5, 0.3333, 0.2406], ["C", 0.6667, 0.6667, 0.2406], ["C", 0.8333, 0.0, 0.2406], ["C", 0.6667, 0.1667, 0.2406], ["C", 0.8333, 0.5, 0.2406], ["C", 0.0, 0.8333, 0.2406], ["C", 0.0, 0.3333, 0.2406], ["H", 0.1667, 0.6667, 0.2646], ["H", 0.3333, 0.0, 0.2646], ["H", 0.1667, 0.1667, 0.2646], ["H", 0.3333, 0.5, 0.2646], ["H", 0.5, 0.8333, 0.2646], ["H", 0.5, 0.3333, 0.2646], ["H", 0.6667, 0.6667, 0.2646], ["H", 0.8333, 0.0, 0.2646], ["H", 0.6667, 0.1667, 0.2646], ["H", 0.8333, 0.5, 0.2646], ["H", 0.0, 0.8333, 0.2646], ["H", 0.0, 0.3333, 0.2646], ["N", 0.6387, 0.9968, 0.7035], ["N", 0.8306, 0.3553, 0.9182], ["Si", 0.4814, 0.6407, 0.8761], ["Si", 0.9714, 0.5102, 0.7332], ["O", 0.5074, 0.6616, 0.9118], ["O", 0.0367, 0.814, 0.7074], ["Si", 0.4936, 0.1673, 0.6703], ["N", 0.6542, 0.3099, 0.6542], ["Si", 0.9717, 0.0085, 0.7867], ["O", 0.3602, 0.8751, 0.8486], ["O", 0.3662, 0.6006, 0.7491], ["Si", 0.7133, 0.3824, 0.8987], ["O", 0.1069, 0.4353, 0.9121], ["N", 0.9865, 0.9559, 0.7518], ["N", 0.8593, 0.3791, 0.7071], ["N", 0.6986, 0.6698, 0.7563], ["O", 0.597, 0.0627, 0.8704], ["N", 0.8563, 0.9245, 0.7024], ["O", 0.9589, 0.1416, 0.9035], ["Si", 0.3272, 0.5887, 0.7872], ["Si", 0.6998, 0.5387, 0.8619], ["N", 0.1431, 0.0411, 0.9084], ["Si", 0.0395, 0.3057, 0.7724], ["N", 0.7045, 0.5356, 0.9019], ["Si", 0.0209, 0.8101, 0.7435], ["O", 0.6176, 0.9768, 0.8157], ["O", 0.1629, 0.1301, 0.7034], ["Si", 0.6323, 0.5933, 0.6781], ["O", 0.2523, 0.714, 0.9159], ["N", 0.4878, 0.5134, 0.6535], ["O", 0.6516, 0.291, 0.9644], ["O", 0.4597, 0.9642, 0.9665], ["Si", 0.7927, 0.4283, 0.6779], ["Si", 0.3386, 0.8337, 0.9432], ["O", 0.337, 0.3164, 0.9089], ["N", 0.0213, 0.0027, 0.9583], ["O", 0.4551, 0.3945, 0.7337], ["N", 0.1697, 0.2493, 0.8582], ["N", 0.8676, 0.7013, 0.8603], ["O", 0.7616, 0.2786, 0.8078], ["O", 0.1623, 0.8613, 0.764], ["N", 0.272, 0.6019, 0.6513], ["N", 0.8276, 0.8471, 0.9099], ["N", 0.9487, 0.3897, 0.7629], ["Si", 0.2509, 0.1809, 0.884], ["Si", 0.2846, 0.9704, 0.838], ["N", 0.5213, 0.1818, 0.7099], ["O", 0.1219, 0.1201, 0.8039], ["Si", 0.3166, 0.4823, 0.6652], ["N", 0.1774, 0.8464, 0.9597], ["N", 0.6899, 0.5626, 0.8067], ["Al", 0.3159, 0.7291, 0.7278], ["O", 0.6481, 0.0715, 0.9268], ["Si", 0.5233, 0.9003, 0.6747], ["Si", 0.583, 0.3565, 0.7246], ["Si", 0.9367, 0.8682, 0.8409], ["O", 0.0837, 0.2284, 0.7472], ["Si", 0.5353, 0.0764, 0.9031], ["Si", 0.1913, 0.5853, 0.8928], ["N", 0.5727, 0.6678, 0.7047], ["Si", 0.7533, 0.5583, 0.7694], ["O", 0.9396, 0.171, 0.7013], ["Si", 0.8485, 0.368, 0.8376], ["O", 0.8692, 0.6716, 0.9651], ["O", 0.9298, 0.0066, 0.8544], ["O", 0.5595, 0.8005, 0.8606], ["N", 0.6568, 0.882, 0.6557], ["Si", 0.3103, 0.8797, 0.777], ["Si", 0.9831, 0.3925, 0.9378], ["Si", 0.3398, 0.3322, 0.9459], ["Si", 0.7902, 0.0226, 0.6824], ["N", 0.9663, 0.4872, 0.657], ["O", 0.3709, 0.7885, 0.6907], ["Al", 0.9538, 0.8521, 0.6784], ["N", 0.0994, 0.856, 0.8377], ["N", 0.4814, 0.4955, 0.9601], ["Si", 0.7041, 0.0265, 0.7844], ["Si", 0.0148, 0.6731, 0.8478], ["N", 0.0253, 0.5361, 0.9615], ["Si", 0.6816, 0.7295, 0.7905], ["N", 0.3427, 0.1728, 0.6554], ["O", 0.3792, 0.9615, 0.9153], ["O", 0.6463, 0.7955, 0.9634], ["N", 0.8803, 0.2353, 0.9612], ["N", 0.4908, 0.634, 0.8023], ["O", 0.3241, 0.1119, 0.8596], ["Si", 0.7649, 0.3011, 0.7714], ["Si", 0.5588, 0.0556, 0.7296], ["O", 0.7998, 0.6913, 0.6565], ["Si", 0.9866, 0.1734, 0.8676], ["O", 0.2793, 0.7134, 0.7888], ["N", 0.7358, 0.3961, 0.86], ["Si", 0.4351, 0.5298, 0.7242], ["N", 0.1321, 0.6095, 0.7159], ["N", 0.9211, 0.6261, 0.7526], ["N", 0.3279, 0.1726, 0.9607], ["O", 0.9887, 0.7025, 0.9148], ["O", 0.0857, 0.6133, 0.8713], ["N", 0.6752, 0.1279, 0.7596], ["Si", 0.4999, 0.6614, 0.9479], ["Al", 0.9637, 0.3253, 0.6802], ["Si", 0.0142, 0.0859, 0.7226], ["N", 0.6868, 0.4882, 0.697], ["O", 0.3514, 0.0015, 0.8034], ["N", 0.173, 0.3124, 0.6546], ["O", 0.8425, 0.166, 0.6545], ["N", 0.3639, 0.6912, 0.9613], ["N", 0.5424, 0.5411, 0.8567], ["Al", 0.7135, 0.8058, 0.73], ["O", 0.2986, 0.4616, 0.7012], ["Si", 0.1837, 0.0198, 0.9449], ["O", 0.1404, 0.7955, 0.6533], ["Si", 0.2164, 0.2805, 0.82], ["Si", 0.9649, 0.0022, 0.9203], ["Si", 0.7322, 0.2231, 0.9441], ["Si", 0.5326, 0.9256, 0.8481], ["Si", 0.0129, 0.6824, 0.9494], ["N", 0.4855, 0.0139, 0.6544], ["O", 0.3872, 0.3385, 0.8146], ["O", 0.5554, 0.2374, 0.9048], ["N", 0.8531, 0.8576, 0.8069], ["Si", 0.518, 0.5039, 0.819], ["O", 0.1965, 0.3338, 0.962], ["O", 0.6787, 0.8783, 0.7678], ["Si", 0.8445, 0.7081, 0.9036], ["N", 0.1874, 0.404, 0.7968], ["O", 0.9569, 0.5354, 0.8243], ["O", 0.3081, 0.5735, 0.8712], ["Al", 0.1625, 0.6632, 0.6748], ["O", 0.8952, 0.123, 0.7879], ["O", 0.92, 0.2713, 0.8523], ["N", 0.0315, 0.0077, 0.6528], ["N", 0.6723, 0.3799, 0.7581], ["Si", 0.1805, 0.1558, 0.6675], ["N", 0.417, 0.9074, 0.7467]]}, "definitions": "The barrier for holes is the channel's valence edge less the insulator's, and that for electrons is the insulator's conduction edge less the channel's. By our own rule, the glass's valence edge passes over one filled level for every 20 anions, which in oxides usually puts it 0.2 to 0.7 eV under the highest, and with nitrogen can put it further. Its conduction edge passes over up to as many empty levels that are spread over fewer than ten atoms.", "run_times": ["r²SCAN and HSE06 on the channel's crystal (8 atoms): 8 s on 16 vCPUs (Intel Xeon).", "melt, quench and vibrations of the glass with PET-MAD, 6 runs (128 atoms): 2,176 to 3,354 s each on 4 vCPUs (AMD EPYC).", "r²SCAN relaxation of the glass in the DFT code, 6 runs (128 atoms): 141 to 323 s each on 16 vCPUs (Intel Xeon).", "levels of the glass in the DFT code, once with HSE06 and twice with dielectric-dependent PBE0, 6 runs (128 atoms): 265 to 355 s each on 16 vCPUs (Intel Xeon).", "melt and quench of the insulator on the channel with PET-MAD, 10 runs (303 atoms): 710 to 3,395 s each on 16 vCPUs (AMD EPYC, Intel Xeon).", "r²SCAN relaxation of the stack in the DFT code, 10 runs (399 atoms): 198 to 511 s each on 16 vCPUs (Intel Xeon)."]}